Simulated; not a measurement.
{"formula": "NbP3O9", "space_group": "Cc", "property": "orbital make-up of the electronic states", "method": {"name": "r²SCAN, with Löwdin's projections of the states", "program": "our DFT code", "known_error": "In our tests on 61 crystals, our DFT code and VASP agreed within 0.05 eV on a centre and 1 point on a share nine times in ten, but another choice of orbitals often changes a share by 10 to 60% of itself, and typically moves a centre by 0.1 eV, or by 0.3 for an early metal's d and 0.7 for a metal's p."}, "notes": ["Our DFT code projects the states on free atoms' orbitals, made orthogonal by Löwdin's method, and our own script averages over energy, so counts and shares are approximate.", "A shell's centre is the mean energy of the middle 80% of its filled states, over all its element's atoms, and its marks are the means around their 10% and 90% points. Its count includes its share of the bonds, so a formally empty shell has one too.", "Energies are from the valence-band top, and states are counted down to −12 eV. A shell may have gaps between its marks, so its centre is a mean and needn't be a level. Weight in a distant band can pull a mark far out, and the centre too.", "The shares of the highest filled and the lowest empty state are means over any states that are degenerate with them. Those within 0.3 eV can differ, since a flatter band nearby can outweigh that state.", "The rest of the states lies in shells that aren't named, such as most elements' outer s, or in no orbital, as between the atoms. Most metals' empty p shells aren't projected on, so their neighbours' counts and shares take in part of that weight.", "The remaining notes are on the crystal's structure and ground state.", "r²SCAN can choose the wrong magnetic order, or give one to a crystal that really has none."], "caution": "Some of these results are doubtful; see the notes after them.", "values": {"filled_shells": {"Nb 4d": {"electrons_per_atom": 3.1, "centre_eV": -3.29, "lower_mark_eV": -9.7, "upper_mark_eV": -0.1}, "P 3p": {"electrons_per_atom": 0.8, "centre_eV": -8.49, "lower_mark_eV": -10.3, "upper_mark_eV": -5.6}, "O 2p": {"electrons_per_atom": 4.6, "centre_eV": -6.77, "lower_mark_eV": -9.7, "upper_mark_eV": -4.7}}, "shares_within_0.3_eV_of_the_valence_band_top_percent": {"Nb 4d": 82, "O 2p": 11, "P 3p": 3, "the rest": 4}, "shares_within_0.3_eV_of_the_conduction_band_bottom_percent": {"Nb 4d": 81, "O 2p": 11, "P 3p": 3, "the rest": 4}, "shares_of_the_highest_filled_state_percent": {"Nb 4d": 81, "O 2p": 15, "P 3p": 1, "the rest": 3}, "shares_of_the_lowest_empty_state_percent": {"Nb 4d": 81, "O 2p": 9, "P 3p": 5, "the rest": 5}, "other_spins_edge_below_the_valence_band_top_eV": 4.32, "other_spins_edge_above_the_conduction_band_bottom_eV": 0.92, "top_and_bottom_have_opposite_spins": false}, "structure": {"cell": {"a": 13.776, "b": 6.635, "c": 9.736, "beta": 127.55}, "sites": [["Nb", "4a", 0, 0.2377, 0], ["P", "4a", 0.1443, 0.4126, 0.8256], ["P", "4a", 0.2569, 0.0681, 0.7661], ["P", "4a", 0.3553, 0.3983, 0.6715], ["O", "4a", 0.045, 0.339, 0.8303], ["O", "4a", 0.1085, 0.479, 0.1658], ["O", "4a", 0.1398, 0.0159, 0.1109], ["O", "4a", 0.2347, 0.2325, 0.863], ["O", "4a", 0.2323, 0.4437, 0.4853], ["O", "4a", 0.3239, 0.1809, 0.7022], ["O", "4a", 0.346, 0.0771, 0.4025], ["O", "4a", 0.3697, 0.462, 0.3032], ["O", "4a", 0.461, 0.3802, 0.668]], "relaxed_in": "r²SCAN", "starting_structure": "a calculated one from the Alexandria database"}, "ground_state": {"method": "r²SCAN", "program": "our DFT code", "energy_above_hull_meV_per_atom": 76, "magnetic_order": "ferromagnetic", "kind_of_order_is_decided_in_this_method": false}, "notes_on_the_results": {"notes": ["What a shell has below the lowest energy that is counted, as in the 2s bands of N, O and F, is left out, so its count can be short. That limit may run through a band here, so the marks and centres of P 3p may depend on it.", "The remaining notes are on the crystal's structure and ground state.", "The magnetic order is undecided, since the lowest states are too close to rank with confidence.", "The gap depends on the order: in r²SCAN and on the same k-points, another state, with opposed spins and no net moment, has a gap that is 0.08 eV wider.", "Without a U, the gap in r²SCAN of a compound with moments on an open d shell can be several times too narrow."]}, "run_times": {"this_property": ["Our DFT code, r²SCAN single point with density of states (26 atoms, 5×5×5 k-mesh, 10×10×10 k-mesh for the density of states, spin-polarised): 5.0 min on 16 vCPUs (AMD EPYC)."]}}